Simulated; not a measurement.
{"formula": "Fr3NaMn2Cl8", "space_group": "P-3m1", "property": "magnetic ground state among collinear orders", "method": {"name": "r²SCAN+U+rVV10 (U = 1.7 eV on Mn)", "program": "dft", "known_error": "On oxides and halides with a U in our tests, it told rightly whether a magnet has a net moment or is an antiferromagnet in 158 of 184, missed measured ordered moments by 0.3 μB on average, and gave an order to 10 of 11 that really have none."}, "notes": ["The moments are spins alone, and a site's is that within a sphere whose radius is about 0.4 of its atom's shortest bond.", "A label such as Cl1 counts that element's sites, in the structure's order.", "The values with spin–orbit coupling rest on a further run, with no atom moved and the spins started along c. All the others leave it out.", "Nearly all the compounds of Fr from which the hull is built are copies of like elements' compounds, so a missing competing phase is likelier than usual.", "In our tests on five chlorides and bromides, the gap in r²SCAN with a U was up to 1.5 eV too narrow."], "caution": "Some of these results are doubtful; see the notes after them.", "structure": {"cell": {"a": 7.346, "c": 9.716}, "sites": [["Fr", "1a", 0, 0, 0], ["Fr", "2d", "1/3", "2/3", 0.372], ["Na", "1b", 0, 0, 0.5], ["Mn", "2d", "1/3", "2/3", 0.7875], ["Cl", "2d", "1/3", "2/3", 0.025], ["Cl", "6i", 0.1647, 0.8353, 0.6826]], "relaxed_in": "r²SCAN+U+rVV10 (U = 1.7 eV on Mn)", "starting_structure": "a guess, made by putting other elements into another crystal's structure, with its cell estimated from like compounds, by learned potentials and a fit to DFT's volumes"}, "values": {"magnetic_order": "antiferromagnetic", "kind_of_order_is_decided_in_this_method": true, "net_moment_μB_per_formula_unit": 0.0, "site_moments_μB": {"Mn": [4.28, -4.28], "Cl1": [0.03, -0.03], "Cl2": [0.04, -0.04]}, "with_spin_orbit": {"sizes_of_spin_moments_μB": {"Mn": 4.28}}, "without_it_on_the_same_k_points": {"sizes_of_spin_moments_μB": {"Mn": 4.28}}, "list_of_orders": [{"order": "spins opposed in 2/3 of the Mn–Mn pairs at 5.92 Å and 2/3 at 7.01 Å", "energy_meV_per_magnetic_atom": -0.9}, {"order": "spins opposed in 1/3 of the Mn–Mn pairs at 5.92 Å and 2/3 at 7.01 Å", "energy_meV_per_magnetic_atom": -0.9}, {"order": "spins opposed in 2/3 of the Mn–Mn pairs at 5.92 Å and 1/3 at 7.01 Å", "energy_meV_per_magnetic_atom": -0.8}, {"order": "the ground state's order (spins opposed in all of the Mn–Mn pairs at 5.92 Å and all at 7.01 Å)", "energy_meV_per_magnetic_atom": -0.7}, {"order": "parallel spins", "energy_meV_per_magnetic_atom": 0}]}, "ground_state": {"method": "r²SCAN+U+rVV10", "program": "dft", "energy_above_hull_meV_per_atom": 46}, "notes_on_the_results": {"notes": ["By their coarse meshes of k-points, the list's energies can be several meV off.", "The lowest orders that were compared lie within 1 meV per magnetic atom of each other, so in this method the crystal would order only below about 10 K, if at all, unless other pairs of spins couple more strongly.", "Spins are opposed in all of the Mn–Mn pairs at 5.92 Å and in all at 7.01 Å. The spins form alternating (001) layers, 4.1 to 5.6 Å apart.", "This is the lowest state found from eight collinear starts. The list's distances and energies, per Mn, are from rougher runs with fewer k-points, on the structure relaxed from parallel spins. With the full k-points, and relaxed only where that promised a gain, this state lies 0.7 meV per Mn below parallel spins. Relaxing this order promised next to no gain, so its structure is the one to which the parallel start relaxed. The order that is lowest in the list has no final run to set against this one, so the pattern of the opposed spins is in doubt. The list leaves out further states, from −0.7 up."]}}